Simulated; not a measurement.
{"formula": "C10H26Cl2N6NiO8", "space_group": "P-1", "property": "band gap", "method": {"name": "HSE06, without phonons or spin–orbit coupling", "program": "dft", "known_error": "In our tests on 44 magnetic insulators of 3d metals, HSE06 missed the measured gap, mostly an edge of absorption, by 0.7 eV on average, and was usually too wide."}, "notes": ["The least direct gap is taken within one spin.", "HSE06's band edges were sought on its k-mesh, at points where the ground state's bands lie at or near their edges, and where its own levels pointed to a narrower gap. So a place that symmetry doesn't fix is usually taken from those bands, and is only rough.", "Excitations within a partly filled d shell can absorb light far below this gap.", "Coordinates of k are in the reciprocal axes of the conventional cell.", "The remaining notes are on the crystal's structure and ground state.", "r²SCAN+rVV10 can choose the wrong magnetic order, or give one to a crystal that really has none."], "caution": "The crystal's structure or ground state is in some doubt; see the notes after the results.", "structure": {"cell": {"a": 7.427, "b": 7.403, "c": 10.11, "alpha": 103.79, "beta": 93.61, "gamma": 116.92}, "sites": [["N", "2i", 0.1183, 0.8514, 0.6105], ["N", "2i", 0.1214, 0.3291, 0.6023], ["N", "2i", 0.436, 0.8714, 0.6287], ["H", "2i", 0.0392, 0.4745, 0.7712], ["H", "2i", 0.1091, -0.001, 0.2488], ["H", "2i", 0.1341, 0.8651, 0.7836], ["H", "2i", 0.1486, 0.8356, 0.1392], ["H", "2i", 0.2378, 0.8397, 0.9186], ["H", "2i", 0.2785, 0.3974, 0.0719], ["H", "2i", 0.3069, 0.6365, 0.359], ["H", "2i", 0.3339, 0.2512, 0.6835], ["H", "2i", 0.3332, 0.4801, 0.7883], ["H", "2i", 0.386, 0.2628, 0.0238], ["H", "2i", 0.4451, 0.4931, 0.6383], ["H", "2i", 0.4779, 0.9777, 0.7248], ["H", "2i", 0.4546, 0.1583, 0.4109], ["Ni", "1a", 0, 0, 0], ["C", "2i", 0.0128, 0.6183, 0.3372], ["C", "2i", 0.0691, 0.2131, 0.4628], ["C", "2i", 0.2012, 0.6788, 0.4092], ["C", "2i", 0.2529, 0.8022, 0.5502], ["C", "2i", 0.3218, 0.3922, 0.6825], ["O", "2i", 0.0504, 0.8881, 0.1571], ["O", "2i", 0.1161, 0.8382, 0.8754], ["O", "2i", 0.1993, 0.1729, 0.4094], ["O", "2i", 0.2817, 0.2686, 0.0767], ["Cl", "2i", 0.3677, 0.732, 0.0742]], "relaxed_in": "r²SCAN+rVV10", "starting_structure": "a measured one from the Crystallography Open Database"}, "values": {"band_gap_eV": 4.54, "gap_type": "indirect", "valence_top_at": "zone-boundary point k = (0.5, −0.5, 0.5)", "conduction_bottom_at": "zone-boundary point k = (0, 0.5, −0.5)", "least_direct_gap_eV": 4.63, "least_direct_gap_at": "near k = (0.33, 0, 0)"}, "ground_state": {"method": "r²SCAN+rVV10", "program": "dft", "energy_above_hull_meV_per_atom": 104, "band_gap_eV": 3.24, "magnetic_order": "ferromagnetic", "kind_of_order_is_decided_in_this_method": false}, "notes_on_the_results": {"notes": ["Both edges belong to the minority spin.", "The remaining notes are on the crystal's structure and ground state.", "Its volume ends 6% smaller than in the measured structure from which it began. The calculation leaves out thermal and zero-point expansion.", "The magnetic order is undecided, since the lowest states are too close to rank with confidence. The spins lie 7.4 Å or more apart and hardly couple, so they would be paramagnetic at all but the lowest temperatures."]}, "run_times": {"this_property": ["HSE06 single point with band energies, 2 runs (53 atoms, 18 k-points, spin-polarised): 55 s (bands at 1 k-point) and 59 s (bands at 6 k-points) on 16 vCPUs."]}}